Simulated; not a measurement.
{"reaction": "ZnH(NiPr2) → Zn + HNiPr2", "what": "Reductive elimination of H–NiPr2 from (diisopropylamido)hydridozinc, in the gas", "ligands": {"NiPr2": "diisopropylamido"}, "about": "Each species is calculated as one uncharged molecule in vacuum, in its lowest form found, whatever its form in a real solid, liquid or vapour. Molecules are chosen to fill series, and some have never been made.", "series": ["Reductive elimination of H–NiPr2 from MH(NiPr2), in the gas", "Reductive elimination of H–X from ZnHX, in the gas"], "method": {"program": "The DFT code, in Gaussian basis sets, with all electrons and scalar relativity (X2C).", "structures": "Shapes, conformers and spins were searched with the learned potential OrbMol-v2. The lowest few of each spin were then relaxed in PBE0-D3(BJ), which also gave the harmonic vibrations. That used x2c-TZVPPall on C and H, and the energies' basis on other atoms.", "energies": "Single points on those structures, each with a search for lower electronic states, in x2c-TZVPPall (quadruple zeta from K on) with added diffuse functions, and with no counterpoise correction. Open shells are unrestricted, and so is a singlet where that lowers it. Each species has the spin that is lowest in ωB97M-V, which is the main method. ωB97M(2) is a double hybrid.", "CCSD(T)": "On restricted Hartree–Fock orbitals, in x2c-TZVPPall, plus MP2's change on going to x2c-QZVPPall with added diffuse functions. Hf to Hg instead have cc-pwCVTZ-PP and cc-pwCVQZ-PP, with core potentials. The valence is correlated, with any shells just under it, and the rest is frozen. It isn't extrapolated to a complete basis.", "thermal_terms": "An ideal gas at 1 bar, of rigid rotors with PBE0-D3(BJ)'s unscaled harmonic vibrations. The entropy of modes under about 100 cm⁻¹ is damped by Grimme's formula. Only one conformer counts, so entropies and free energies of floppy molecules are rough. All the methods share these terms, and the spin–orbit shift.", "charges_and_bond_orders": "Intrinsic charges and spin populations come from the DFT code's own form of intrinsic atomic orbitals, and bond orders are Wiberg–Mayer indices in similar orbitals.", "spin_orbit_coupling": "Only degenerate radicals' first-order lowering is counted, from their PBE0 orbitals, or for a free atom from the DFT code's built-in PBE atom."}, "check_against_measurements": "This reaction counts as unchecked, as the check had too few cases like it. On 16 measured enthalpies of reductive elimination (of H2, CH4, SiH4 or a halogen, mostly from groups 13 and 14), ωB97M-V is off by a mean of 11 kJ/mol (3.7%), and passes the marks that were set beforehand.", "check_of_the_search": "Of 139 random reactions that were searched again, with 2.5 times the effort and other random starts, 0 of 263 species and 2 of 32 saddles came out over 4 kJ/mol lower. The largest fall in a barrier was 41 kJ/mol (13%). The reaction enthalpies moved by a mean of 0.1 kJ/mol (0.04%). That leaves out 1 whose repeat hadn't ended.", "doubts": ["Some of these results are doubtful; see the notes after them."], "products_less_reactants": {"enthalpy_at_298_K_kJ_per_mol": {"ωB97M-V": 1.9, "PBE0-D3(BJ)": 3.0, "r²SCAN-D4": 26.0, "ωB97M(2)": 12.3, "CCSD(T)": 25.3}, "agreement": "The 5 values leave its sign open, as at least one is within 4 kJ/mol of zero. They span 24 kJ/mol.", "its_parts_kJ_per_mol": {"ωB97M-V electronic energy": -12.2, "spin–orbit shift": 0.0, "PBE0-D3(BJ) zero-point energy": 13.4, "heating to 298 K": 0.7}, "PBE0-D3(BJ)_entropy_at_298_K_J_per_mol_K": 118, "ωB97M-V_Gibbs_energy_at_1_bar_kJ_per_mol": {"298 K": -33, "500 K": -58, "700 K": -82}, "D3(BJ)_dispersion's_part_of_PBE0's_value_kJ_per_mol": 10.5}, "barrier": {"path": "One step, in the reactant's spin, in which a hydrogen moves from the centre to the ligand, which leaves. No other mechanism was searched, and one may be faster.", "search": "It's the lowest found in 32 tries with the learned potential OrbMol-v2, refined in PBE0-D3(BJ). Only the potential's own saddle, which lies close by, was followed downhill to both sides.", "check_against_measurements": "This reaction counts as unchecked, as the check had too few cases like it. A check on 9 measured activation energies (of β-hydride elimination from alkyls of B, Al and Ga, and of the decay of SiH4, Si2H6 and GeH4) missed its marks, as only 5 gave a saddle in PBE0. With ωB97M-V added for such saddles, 9 of the same cases give one, and ωB97M-V is off by a mean of 10 kJ/mol (6.3%), and most on Si2H6, whose saddle lies under its products. Its changes between like molecules are 83% off, and too few are clear for a verdict.", "from_the_separate_reactants_to_the_saddle_without_tunnelling": {"enthalpy_at_298_K_kJ_per_mol": {"ωB97M-V": 269.2, "PBE0-D3(BJ)": 248.0, "r²SCAN-D4": 237.1, "ωB97M(2)": 270.9, "CCSD(T)": 245.6}, "agreement": "The 5 values agree on its sign. They span 34 kJ/mol, or 13% of ωB97M-V's.", "its_parts_kJ_per_mol": {"ωB97M-V electronic energy": 276.3, "spin–orbit shift": 0.0, "PBE0-D3(BJ) zero-point energy": -6.4, "heating to 298 K": -0.7}, "PBE0-D3(BJ)_entropy_at_298_K_J_per_mol_K": 1, "ωB97M-V_Gibbs_energy_at_1_bar_kJ_per_mol": {"298 K": 269, "500 K": 269, "700 K": 269}, "D3(BJ)_dispersion's_part_of_PBE0's_value_kJ_per_mol": -1.3}, "saddle_in_PBE0-D3(BJ)": {"imaginary_wavenumber_cm⁻¹": 1090, "breaking": [{"bond": "Zn–H", "length_Å": 1.636, "order": 0.47}, {"bond": "Zn–N", "length_Å": 2.05, "order": 0.34}], "forming": [{"bond": "N–H", "length_Å": 1.803, "order": 0.41}], "moving_hydrogen's_intrinsic_charge_e": -0.22, "centre's_intrinsic_charge_e": 0.65, "atoms_Å": "Zn 0.000 0.000 0.000; H -0.368 1.003 1.238; C 0.463 2.945 -0.763; C 1.507 2.665 0.304; C 1.449 3.737 1.388; N 1.354 1.312 0.805; C 2.250 0.921 1.875; C 3.705 0.915 1.409; C 1.864 -0.447 2.409; H -0.543 2.934 -0.337; H 0.629 3.925 -1.212; H 0.503 2.200 -1.564; H 2.494 2.735 -0.178; H 1.515 4.729 0.938; H 2.264 3.647 2.107; H 0.502 3.667 1.930; H 2.172 1.633 2.707; H 3.824 0.236 0.561; H 4.356 0.575 2.217; H 4.042 1.906 1.104; H 1.943 -1.209 1.626; H 2.531 -0.740 3.221; H 0.841 -0.451 2.787"}}, "rates": {"method": "Transition-state theory for this one path, with no tunnelling or recrossing. It's capped where the step or its reverse would outrun the collisions of hard spheres 5 Å across. It's the forward rate alone, in the high-pressure limit, so a small molecule at a reactor's pressure can be far slower, and a surface far faster. The rates aren't checked against measurements, and an error of 10 kJ/mol changes one 8-fold at 300 °C. The methods share their entropies, whose error can be tenfold too, and isn't in the spread.", "200 °C": {"log10_of_the_rate_per_s": {"ωB97M-V": -16.7, "PBE0-D3(BJ)": -14.3, "r²SCAN-D4": -13.1, "ωB97M(2)": -16.9, "CCSD(T)": -14.1}, "spread_across_methods_in_powers_of_ten": 3.7, "in_ωB97M-V": {"set_by": "the saddle", "ΔH_kJ_per_mol": 268, "log10_of_the_prefactor_of_exp(−ΔH/RT)_per_s": 13.0}}, "300 °C": {"log10_of_the_rate_per_s": {"ωB97M-V": -11.4, "PBE0-D3(BJ)": -9.5, "r²SCAN-D4": -8.5, "ωB97M(2)": -11.6, "CCSD(T)": -9.3}, "spread_across_methods_in_powers_of_ten": 3.1, "in_ωB97M-V": {"set_by": "the saddle", "ΔH_kJ_per_mol": 268, "log10_of_the_prefactor_of_exp(−ΔH/RT)_per_s": 13.0}}, "400 °C": {"log10_of_the_rate_per_s": {"ωB97M-V": -7.7, "PBE0-D3(BJ)": -6.1, "r²SCAN-D4": -5.2, "ωB97M(2)": -7.9, "CCSD(T)": -5.9}, "spread_across_methods_in_powers_of_ten": 2.6, "in_ωB97M-V": {"set_by": "the saddle", "ΔH_kJ_per_mol": 267, "log10_of_the_prefactor_of_exp(−ΔH/RT)_per_s": 13.0}}}, "species": [{"species": "ZnH(NiPr2)", "name": "(diisopropylamido)hydridozinc", "formula": "C6H15NZn", "spin": "singlet", "starts_relaxed": {"by the learned potential": 40, "by DFT, until clearly higher": 3}, "in_PBE0-D3(BJ)": {"bonds_to_the_centre": [{"ligand": "H", "count": 1, "distances_Å": {"Zn–H": 1.506}, "bond_order": 0.63, "relaxed_force_constant_N_per_m": 235, "ligand's_intrinsic_charge_e": -0.47}, {"ligand": "NiPr2", "count": 1, "distances_Å": {"Zn–N": 1.816}, "bond_order": 0.45, "relaxed_force_constant_N_per_m": 330, "ligand's_intrinsic_charge_e": -0.7}], "angles_degrees": {"H–Zn–N": [180]}, "centre's_charge_e": {"intrinsic": 1.17, "Bader": 0.87}, "dipole_moment_D": 0.88, "highest_filled_level_eV": -5.72, "orbital_gap_eV": 5.52, "zero_point_energy_kJ_per_mol": 526.2, "entropy_at_298_K_J_per_mol_K": 431, "strongest_harmonic_infrared_bands_[cm⁻¹,km/mol]": [[1222, 102], [2005, 138], [2970, 65], [3112, 59], [3126, 128]], "atoms_Å": "Zn 0.000 0.000 0.000; H -0.836 -1.098 -0.604; C 0.613 2.563 -1.320; C 1.115 2.627 0.111; C 0.359 3.708 0.881; N 1.008 1.323 0.729; C 1.746 1.127 1.957; C 3.253 1.028 1.730; C 1.246 -0.119 2.665; H -0.445 2.271 -1.342; H 0.683 3.534 -1.813; H 1.187 1.840 -1.906; H 2.173 2.929 0.069; H 0.510 4.692 0.429; H 0.689 3.767 1.919; H -0.711 3.486 0.880; H 1.568 1.977 2.634; H 3.482 0.148 1.123; H 3.790 0.945 2.678; H 3.639 1.905 1.208; H 1.405 -1.006 2.038; H 1.785 -0.292 3.598; H 0.181 -0.040 2.895"}}, {"species": "Zn", "name": "zinc atom", "formula": "Zn", "spin": "singlet", "spins_tried": ["singlet", "triplet"], "in_PBE0-D3(BJ)": {"dipole_moment_D": 0.0, "highest_filled_level_eV": -6.69, "orbital_gap_eV": 6.14, "zero_point_energy_kJ_per_mol": 0.0, "entropy_at_298_K_J_per_mol_K": 161, "atoms_Å": "Zn 0.000 0.000 0.000"}}, {"species": "HNiPr2", "name": "diisopropylamine", "formula": "C6H15N", "smiles": "CC(C)NC(C)C", "spin": "singlet"}], "notes_on_the_results": {"doubts": ["In ωB97M-V, the saddle is a mixture of spins (⟨S²⟩ is 0.31, against 0.00 for a pure singlet), and its energy isn't corrected for that."]}, "run_times": ["search over shapes, conformers and spins, with the learned potential OrbMol-v2, 2 runs (22 to 23 atoms): 40 to 191 s each on 4 vCPUs (AMD EPYC).", "PBE0-D3(BJ) relaxations and vibrations, in the DFT code, 2 runs (22 to 23 atoms): 46 to 365 s each on 8 vCPUs (AMD EPYC).", "single points in four functionals, with PBE0's charges and bond orders, in the DFT code, 3 runs (22 to 23 atoms): 59 to 283 s each on 8 vCPUs (AMD EPYC).", "PBE0-D3(BJ) relaxations and vibrations, in the DFT code (1 atoms): 7 s on 4 vCPUs (AMD EPYC).", "single points in four functionals, with PBE0's charges and bond orders, in the DFT code (1 atoms): 11 s on 4 vCPUs (AMD EPYC).", "CCSD(T) in a triple-zeta basis, and MP2 in a quadruple-zeta one, in the DFT code, 2 runs (23 atoms): 591 to 807 s each on 32 vCPUs (AMD EPYC).", "CCSD(T) in a triple-zeta basis, and MP2 in a quadruple-zeta one, in the DFT code (1 atoms): 3 s on 4 vCPUs (AMD EPYC).", "CCSD(T) in a triple-zeta basis, and MP2 in a quadruple-zeta one, in the DFT code (22 atoms): 198 s on 16 vCPUs (AMD EPYC).", "search for the saddle point, with the learned potential OrbMol-v2 (23 atoms): 297 s on 4 vCPUs (AMD EPYC).", "PBE0-D3(BJ) saddle search and vibrations, in the DFT code (23 atoms): 402 s on 8 vCPUs (AMD EPYC)."]}